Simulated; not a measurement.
{"series": "Ions by the loss of NEt2 from Ge(NEt2)X3, in the gas", "what_changes": "the ligand X", "about": "These values are gathered from the members' own records, and the series may have further members that aren't given here. A pair of members is compared in the methods that have both. The methods disagree on it if two put it in opposite orders, each by more than any stated margin, and it's otherwise too close to tell if one is within that margin. Signs are counted likewise. A percentage is null where the mean size is within the margin. Agreement between methods doesn't show that they're right.", "quantities": [{"quantity": "the threshold at 0 K of dissociative attachment, with the electron on what is lost, in eV", "methods_and_checks": ["A threshold is the least energy that an electron has to bring for the parts at rest, with no barrier or resonance calculated, and a negative one means that the step gives out energy. Single points in PySCF, in a triple-zeta basis with diffuse functions (quadruple zeta for CCSD(T)), on ωB97X-D3(BJ) structures, with a shared spin–orbit shift and, unless the value is vertical, zero-point energy. A member may never have been made. Each ion has the lowest form that any start reached. Other isomers weren't searched for, and may lie lower. Thresholds of attachment aren't checked against measurements."], "members": [{"member": "e⁻ + GeH3(NEt2) → GeH3 + NEt2⁻ (X = H)", "ωB97M-V": 2.26, "PBE0-D3(BJ)": 2.22, "r²SCAN-D4": 2.05, "B2GP-PLYP-D3(BJ)": 2.35, "CCSD(T)": 2.3}, {"member": "e⁻ + GeMe3(NEt2) → GeMe3 + NEt2⁻ (X = Me)", "ωB97M-V": 2.52, "PBE0-D3(BJ)": 2.44, "r²SCAN-D4": 2.27, "B2GP-PLYP-D3(BJ)": 2.58}, {"member": "e⁻ + GeCl3(NEt2) → GeCl3 + NEt2⁻ (X = Cl)", "ωB97M-V": 2.36, "PBE0-D3(BJ)": 2.3, "r²SCAN-D4": 2.11, "B2GP-PLYP-D3(BJ)": 2.48}], "agreement": {"margin": 0.05, "all methods": {"on_each_member's_sign": {"agree": 3, "disagree": 0}, "on_each_pair's_order": {"agree": 3, "disagree": 0}}, "PBE0-D3(BJ) against ωB97M-V": {"on_each_member's_sign": {"agree": 3, "disagree": 0}, "on_each_pair's_order": {"agree": 3, "disagree": 0}, "mean_difference": -0.06, "mean_absolute_difference_as_percent_of_the_mean_size": 2.5, "mean_absolute_difference_in_changes_between_members_as_percent_of_their_mean_size": 15.4}, "r²SCAN-D4 against ωB97M-V": {"on_each_member's_sign": {"agree": 3, "disagree": 0}, "on_each_pair's_order": {"agree": 3, "disagree": 0}, "mean_difference": -0.237, "mean_absolute_difference_as_percent_of_the_mean_size": 9.9, "mean_absolute_difference_in_changes_between_members_as_percent_of_their_mean_size": 15.4}, "B2GP-PLYP-D3(BJ) against ωB97M-V": {"on_each_member's_sign": {"agree": 3, "disagree": 0}, "on_each_pair's_order": {"agree": 3, "disagree": 0}, "mean_difference": 0.09, "mean_absolute_difference_as_percent_of_the_mean_size": 3.8, "mean_absolute_difference_in_changes_between_members_as_percent_of_their_mean_size": 23.1}}}, {"quantity": "the threshold at 0 K of dissociative ionisation, in eV", "methods_and_checks": ["A threshold is the least energy that an electron has to bring for the parts at rest, with no barrier or resonance calculated, and a negative one means that the step gives out energy. Single points in PySCF, in a triple-zeta basis with diffuse functions (quadruple zeta for CCSD(T)), on ωB97X-D3(BJ) structures, with a shared spin–orbit shift and, unless the value is vertical, zero-point energy. A member may never have been made. Each ion has the lowest form that any start reached. Other isomers weren't searched for, and may lie lower. The check that follows covers only the members that are marked as within it. On 16 measured thresholds of dissociative ionisation (of halomethanes, three hydrides and three carbonyls), ωB97M-V is off by a mean of 0.25 eV (2.1%), which passes the limit of 3% that was set beforehand, as do its trends."], "members": [{"member": "e⁻ + GeH3(NEt2) → GeH3⁺ + NEt2 + 2 e⁻ (X = H)", "ωB97M-V": 10.82, "PBE0-D3(BJ)": 10.81, "r²SCAN-D4": 10.81, "B2GP-PLYP-D3(BJ)": 10.92, "CCSD(T)": 11.01}, {"member": "e⁻ + GeMe3(NEt2) → GeMe3⁺ + NEt2 + 2 e⁻ (X = Me)", "ωB97M-V": 9.41, "PBE0-D3(BJ)": 9.28, "r²SCAN-D4": 9.23, "B2GP-PLYP-D3(BJ)": 9.5}, {"member": "e⁻ + GeCl3(NEt2) → GeCl3⁺ + NEt2 + 2 e⁻ (X = Cl)", "ωB97M-V": 11.51, "PBE0-D3(BJ)": 11.41, "r²SCAN-D4": 11.31, "B2GP-PLYP-D3(BJ)": 11.61}], "agreement": {"margin": 0.05, "all methods": {"on_each_member's_sign": {"agree": 3, "disagree": 0}, "on_each_pair's_order": {"agree": 3, "disagree": 0}}, "PBE0-D3(BJ) against ωB97M-V": {"on_each_member's_sign": {"agree": 3, "disagree": 0}, "on_each_pair's_order": {"agree": 3, "disagree": 0}, "mean_difference": -0.08, "mean_absolute_difference_as_percent_of_the_mean_size": 0.8, "mean_absolute_difference_in_changes_between_members_as_percent_of_their_mean_size": 5.7}, "r²SCAN-D4 against ωB97M-V": {"on_each_member's_sign": {"agree": 3, "disagree": 0}, "on_each_pair's_order": {"agree": 3, "disagree": 0}, "mean_difference": -0.13, "mean_absolute_difference_as_percent_of_the_mean_size": 1.2, "mean_absolute_difference_in_changes_between_members_as_percent_of_their_mean_size": 9.0}, "B2GP-PLYP-D3(BJ) against ωB97M-V": {"on_each_member's_sign": {"agree": 3, "disagree": 0}, "on_each_pair's_order": {"agree": 3, "disagree": 0}, "mean_difference": 0.0967, "mean_absolute_difference_as_percent_of_the_mean_size": 0.9, "mean_absolute_difference_in_changes_between_members_as_percent_of_their_mean_size": 0.5}}}, {"quantity": "the threshold at 0 K of dissociative attachment, with the electron on what remains, in eV", "methods_and_checks": ["A threshold is the least energy that an electron has to bring for the parts at rest, with no barrier or resonance calculated, and a negative one means that the step gives out energy. Single points in PySCF, in a triple-zeta basis with diffuse functions (quadruple zeta for CCSD(T)), on ωB97X-D3(BJ) structures, with a shared spin–orbit shift and, unless the value is vertical, zero-point energy. A member may never have been made. Each ion has the lowest form that any start reached. Other isomers weren't searched for, and may lie lower. Thresholds of attachment aren't checked against measurements."], "members": [{"member": "e⁻ + GeH3(NEt2) → GeH3⁻ + NEt2 (X = H)", "ωB97M-V": 1.29, "PBE0-D3(BJ)": 1.23, "r²SCAN-D4": 1.08, "B2GP-PLYP-D3(BJ)": 1.49, "CCSD(T)": 1.43}, {"member": "e⁻ + GeMe3(NEt2) → GeMe3⁻ + NEt2 (X = Me)", "ωB97M-V": 1.96, "PBE0-D3(BJ)": 1.92, "r²SCAN-D4": 1.74, "B2GP-PLYP-D3(BJ)": 2.08}, {"member": "e⁻ + GeCl3(NEt2) → GeCl3⁻ + NEt2 (X = Cl)", "ωB97M-V": -0.85, "PBE0-D3(BJ)": -0.86, "r²SCAN-D4": -1.0, "B2GP-PLYP-D3(BJ)": -0.66}], "agreement": {"margin": 0.05, "all methods": {"on_each_member's_sign": {"agree": 3, "disagree": 0}, "on_each_pair's_order": {"agree": 3, "disagree": 0}}, "PBE0-D3(BJ) against ωB97M-V": {"on_each_member's_sign": {"agree": 3, "disagree": 0}, "on_each_pair's_order": {"agree": 3, "disagree": 0}, "mean_difference": -0.0367, "mean_absolute_difference_as_percent_of_the_mean_size": 2.7, "mean_absolute_difference_in_changes_between_members_as_percent_of_their_mean_size": 1.8}, "r²SCAN-D4 against ωB97M-V": {"on_each_member's_sign": {"agree": 3, "disagree": 0}, "on_each_pair's_order": {"agree": 3, "disagree": 0}, "mean_difference": -0.193, "mean_absolute_difference_as_percent_of_the_mean_size": 14.1, "mean_absolute_difference_in_changes_between_members_as_percent_of_their_mean_size": 2.5}, "B2GP-PLYP-D3(BJ) against ωB97M-V": {"on_each_member's_sign": {"agree": 3, "disagree": 0}, "on_each_pair's_order": {"agree": 3, "disagree": 0}, "mean_difference": 0.17, "mean_absolute_difference_as_percent_of_the_mean_size": 12.4, "mean_absolute_difference_in_changes_between_members_as_percent_of_their_mean_size": 2.8}}}]}